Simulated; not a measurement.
{"formula": "SrCa3Te4", "space_group": "Cmmm", "property": "point defect", "of": {"defect": "La on Sr's site"}, "method": {"name": "HSE06 supercell at one k-point, with the atoms held where r²SCAN+rVV10 left them after a search in PBEsol, and corrected for its size", "program": "VASP 6.6.1, with our DFT code for the band gap and the permittivities, and pydefect 0.10.1 for the correction"}, "notes": ["Charges from +1 to −3 were calculated, in a supercell of 48 atoms whose images lie 12.0 Å apart. There, at one mean-value k-point, away from Γ, VASP relaxed 17 defect structures with PBEsol, and then, with r²SCAN+rVV10, the best at each charge that the defect held. A relaxation stops, often at its first step in the second functional, once it is predicted to gain under 4 meV more in the first or 8 meV in the second, and that gain is counted. One that runs out of steps may have up to 50 meV left. The size correction (after Kumagai and Oba) uses a static permittivity of 11.2.", "Only the nearest neighbours are listed, so longer bonds may be left out.", "The remaining notes are on the crystal's structure and ground state.", "The gap in r²SCAN+rVV10 is typically 20 to 30% too narrow, by our tests.", "With spin–orbit coupling a gap in r²SCAN+rVV10 is usually too narrow, so it needn't be nearer the real one than the gap without."], "caution": "Some of these results are doubtful; see the notes after them.", "values": {"host_band_gap_eV": 2.31, "stable_charges": [1, 0], "transition_levels": [{"charges": "+1/0", "above_valence_band_eV": null, "below_conduction_band_eV": null}]}, "structure": {"cell": {"a": 9.095, "b": 12.858, "c": 4.545}, "sites": [["Sr", "2a", 0, 0, 0], ["Ca", "2b", 0.5, 0, 0], ["Ca", "4f", 0.25, 0.25, 0.5], ["Te", "4h", 0.2586, 0, 0.5], ["Te", "4i", 0, 0.2543, 0]], "relaxed_in": "r²SCAN+rVV10", "starting_structure": "a calculated one from the Alexandria database"}, "ground_state": {"method": "r²SCAN+rVV10", "program": "our DFT code", "energy_above_hull_meV_per_atom": 9, "magnetic_order": "none"}, "notes_on_the_results": {"notes": ["VASP then ran HSE06 on three of the defect's structures and on the perfect cell, with the atoms held. Those are the states that were stable in r²SCAN or might become so, with any other spin that lay lowest in PBEsol but that neither of the two could hold, and the hybrid hasn't tested any other charge. The valence-band top is the perfect cell's highest level, moved by r²SCAN's step from its k-point to the true top, and the gap of 2.3 eV is HSE06's by our DFT code. These values leave out spin–orbit coupling, which narrows the ground state's gap by 0.27 eV.", "A carrier is widely spread in the hybrid. In so small a cell its exchange with itself and the size correction then make its level too deep, so that isn't settled.", "As the Fermi level rises through the gap, the defect's charge goes from +1 to 0. (+1/0) isn't settled, and came out 2.20 eV above the valence-band top and 0.12 eV below the conduction-band bottom. No negative state was found to be stable in the gap (though the crossing (0/−1) lies only 0.14 eV inside the conduction band).", "Counting from the valence-band top, the study from r²SCAN+rVV10's energies, in the same gap, has (+1/0) at 2.25 eV.", "At a charge of +1, it has 6 Te at 3.20 Å, where Sr had 6 Te at 3.27 Å. At a charge of 0, with one unpaired electron and 35% of the atoms' spin on one La, it has 6 Te at 3.21 Å, where Sr had 6 Te at 3.27 Å.", "At a charge of 0 a carrier has a wide orbital, which in so small a cell gains up to 0.08 eV too much by exchange with itself, so it may be bound that much less.", "Where La has a partly filled d or f shell, its levels are less sure, since its structures and spins come from semilocal functionals, and a hybrid too can misplace such a shell. At a charge of −1 the extra electrons spread widely from each of the search's usual starting structures that settled in PBEsol, whose conduction band lies too low. So three distorted starting structures were relaxed again at a k-point where that band lies 0.60 eV higher. None gave a settled structure with those electrons localised in the gap. A DX centre isn't ruled out."], "on_the_method": {"known_error": "Twenty donors' levels were 0.13 eV from measured ones on average, but the eight deeper than 0.1 eV were 0.3 off and the worst 1.2."}}, "run_times": {"this_property": ["Our DFT code, r²SCAN single point, 2 runs (8 atoms): 9 s (32 k-points) and 18 s (128 k-points) on 4 vCPUs (AMD EPYC).", "Our DFT code, r²SCAN single point with band energies, 2 runs (8 atoms, 32 k-points): 10 s (bands at 15 k-points) and 16 s (bands at 63 k-points) on 4 vCPUs (AMD EPYC).", "Our DFT code, HSE06 single point with band energies (8 atoms, 45 k-points, bands at 1 k-point): 47 s on 16 vCPUs (Intel Xeon).", "Our DFT code, r²SCAN single point with band energies (8 atoms, 105 k-points, bands at 4 k-points): 10 s on 4 vCPUs (Intel Xeon).", "Our DFT code, r²SCAN DFPT Γ-point phonons, permittivity and Born charges with their ground state (8 atoms, 54 k-points, further k-points of its own for the field's response): 1.9 min on 16 vCPUs (Intel Xeon).", "pydefect, finite-size charge corrections, 21 runs: 2 to 3 s each on 4 vCPUs, summing to 45 s.", "Its runs, timed or not, include those on the perfect crystal, and the semilocal search for the defect's structures."]}}